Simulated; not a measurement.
{"formula": "BaSr2F6", "space_group": "I4/mmm", "property": "electronic permittivity and Born charges", "method": {"name": "HSE06 perturbation theory, with the ions held, on the structure from r²SCAN", "program": "dft", "known_error": "In our tests of HSE06 on 19 crystals without moments, the electronic permittivity was typically 2% from the measured one, and at worst 35% too low."}, "notes": ["The indices and the reflectance, at normal incidence, hold well below the gap and above the vibrations, and the polarisability is by Clausius and Mossotti's relation. A single permittivity is a mean over directions, and the single index and the reflectance follow from the mean electronic permittivity. The principal indices are listed lowest first, and the birefringence is their spread.", "Tensors have x along a and y in the plane of a and b, and a Born tensor is that of the atom at its site's listed position, with a row for each direction of the field. An element's sites are numbered in the structure's order.", "The structure's stability wasn't tested in HSE06.", "The remaining notes are on the crystal's structure and ground state.", "The gap of a halide in r²SCAN is typically 25 to 35% too narrow, by our tests."], "values": {"electronic_permittivity": 2.14, "refractive_index": 1.46, "principal_refractive_indices": [1.464, 1.464, 1.465], "birefringence": 0.002, "reflectance_below_the_gap": 0.035, "electronic_polarisability_Å3_per_formula_unit": 10.3, "electronic_permittivity_tensor": [[2.14, 0, 0], [0, 2.14, 0], [0, 0, 2.15]], "born_charges_e": [{"site": "Ba", "mean": 2.54, "tensor": [[2.52, 0, 0], [0, 2.52, 0], [0, 0, 2.59]]}, {"site": "Sr", "mean": 2.41, "tensor": [[2.41, 0, 0], [0, 2.41, 0], [0, 0, 2.42]]}, {"site": "F1", "mean": -1.21, "tensor": [[-1.2, 0, 0], [0, -1.2, 0], [0, 0, -1.22]]}, {"site": "F2", "mean": -1.24, "tensor": [[-1.18, 0, 0], [0, -1.29, 0], [0, 0, -1.25]]}]}, "structure": {"cell": {"a": 4.177, "c": 17.895}, "sites": [["Ba", "2a", 0, 0, 0], ["Sr", "4e", 0, 0, 0.3295], ["F", "4d", 0, 0.5, 0.25], ["F", "8g", 0, 0.5, 0.0904]], "relaxed_in": "r²SCAN", "starting_structure": "a calculated one from the Alexandria database"}, "ground_state": {"method": "r²SCAN", "program": "dft", "energy_above_hull_meV_per_atom": 14, "magnetic_order": "none"}, "run_times": {"this_property": ["HSE06 single point (9 atoms, 25 k-points): 6 s on 16 vCPUs (AMD EPYC).", "HSE06 DFPT permittivity and Born charges with their ground state (9 atoms, 25 k-points, further k-points of its own for the field's response): 26 s on 16 vCPUs (AMD EPYC).", "Together these used 8.5 vCPU-minutes."]}}